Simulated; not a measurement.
{"formula": "NbCo2", "space_group": "Fd-3m", "property": "phonon-limited electrical resistivity", "method": {"name": "An attempt at harmonic phonons and their coupling to the electrons by linear response in r²SCAN, without spin–orbit coupling", "program": "dft", "known_error": "In our tests, several metals that have been made had an imaginary phonon in PBEsol, and of the 48 that didn't, three had one in r²SCAN."}, "notes": ["The run wasn't on the structure given, but on the one to which it relaxes again in r²SCAN without moments.", "The remaining notes are on the crystal's structure and ground state.", "r²SCAN puts the magnetic metals Cr, Fe and Co too low in energy beside many of their compounds, so one that has been made can seem unstable, most of all where that element is among its competing phases.", "r²SCAN can give a metal moments that are too large, or that the real one lacks, and can choose the wrong order."], "values": {"resistivity_300K_microohm_cm": null}, "structure": {"origin_choice": 2, "cell": {"a": 6.778}, "sites": [["Nb", "8a", 0.125, 0.125, 0.125], ["Co", "16d", 0.5, 0.5, 0.5]], "relaxed_in": "r²SCAN", "starting_structure": "a measured one from the Crystallography Open Database"}, "ground_state": {"method": "r²SCAN", "program": "dft", "energy_above_hull_meV_per_atom": 15, "magnetic_order": "ferromagnetic"}, "notes_on_the_results": {"notes": ["No value is given. The ground state has moments, which a run in PBEsol didn't keep, and this calculation is of the crystal without them.", "In r²SCAN it has an imaginary harmonic phonon, of 9.5i meV at Γ. The crystal may distort, or be held by its atoms' own motion, or the functional may be wrong. Over the three modes of that frequency, Co has 100% of the atoms' mean square displacement. Of the mean square motion between Co and its nearest neighbours (Co), nearly all is across the bonds."]}, "run_times": {"this_property": ["r²SCAN single point, 2 runs (6 atoms): 4 s (5×5×5 k-mesh) and 4 s (11×11×11 k-mesh) on 4 vCPUs (AMD EPYC).", "r²SCAN relaxation (6 atoms, 8×8×8 k-mesh, 6 steps): 7 s on 4 vCPUs (AMD EPYC).", "r²SCAN DFPT electron–phonon coupling with its ground state, Boltzmann resistivity and Eliashberg equations, stopped early after an imaginary phonon (6 atoms, 432 k-points, 16-point q-mesh): 43 s on 16 vCPUs (AMD EPYC).", "Together these used 12 vCPU-minutes."]}}